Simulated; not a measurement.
{"formula": "LiCuMg2O4", "space_group": "C2/c", "property": "relaxed structure and formation energy", "method": {"name": "r²SCAN", "program": "dft", "known_error": "On oxides and halides in our tests, it missed measured formation enthalpies by 0.07 eV per atom and volumes by 1% on average. Its competing phases and elements may have used any of our builds. Put on one zero, their energies agreed within 0.13 meV per atom in nine of ten, but about one magnetic run in fifty ended in another state."}, "notes": ["A learned potential took the relaxation's first steps, and DFT finished it. No distortion of lower symmetry was looked for, except any that an order of spins or orbitals brings, so the crystal may be unstable against one.", "The hull is built from a list of measured and predicted phases of these elements, in the same method. Most of those were relaxed by a learned potential and then loosely by DFT, which in a few left the potential's cell as it was.", "In our tests the cohesive energies of 22 transition metals missed by 0.4 eV per atom on average, and a compound carries its elements' errors in proportion.", "A label such as Mg1 counts that element's sites, in the structure's order.", "The formation energy is relative to bcc Li, fcc Cu, hcp Mg and O₂ molecules.", "Our list of phases has no other structure of this formula, so none was compared.", "In our tests on oxides and fluorides of Cu or Ag that is beyond divalent, the gap in r²SCAN was typically 45 to 65% narrower than HSE06's, which may itself be too wide."], "caution": "Some of these results are doubtful; see the notes after them.", "structure": {"cell": {"a": 7.908, "b": 7.942, "c": 6.113, "beta": 129.43}, "sites": [["Li", "4a", 0, 0, 0], ["Cu", "4c", 0.25, 0.25, 0], ["Mg", "4b", 0, 0.5, 0], ["Mg", "4d", 0.25, 0.25, 0.5], ["O", "8f", 0.0487, 0.2501, 0.0667], ["O", "8f", 0.2321, 0.4831, 0.9593]], "relaxed_in": "r²SCAN", "before_relaxation": {"source": "a calculated one from the Alexandria database", "space_group": "C2/c", "cell": {"a": 8.007, "b": 8.043, "c": 6.206, "beta": 129.16}, "sites": [["Li", "4a", 0, 0, 0], ["Cu", "4c", 0.25, 0.25, 0], ["Mg", "4b", 0, 0.5, 0], ["Mg", "4d", 0.25, 0.25, 0.5], ["O", "8f", 0.0504, 0.2504, 0.071], ["O", "8f", 0.2306, 0.4835, 0.9564]]}}, "values": {"formation_energy_eV_per_atom": -2.062, "energy_above_hull_meV_per_atom": 65, "cohesive_energy_eV_per_atom": 4.59, "band_gap_eV": 0.66, "gap_is_direct": false, "least_direct_gap_eV": 0.72, "density_g_per_cm3": 4.1, "volume_Å3_per_atom": 9.27, "magnetic_order": "none", "dimensions_of_bonding": 3, "is_polar": false, "nearest_neighbours_Å": {"Cu–O": 1.86, "Li–O": 1.97, "Mg–O": 2.01}, "neighbours": {"Li": "6 O (2 at 1.97, 2 at 2.02 and 2 at 2.56 Å) [LiO₆ octahedron, uneven bonds, angles 82 to 98°]", "Cu": "6 O (2 at 1.86, 2 at 1.88 and 2 at 2.68 Å) [CuO₄ square]", "Mg1": "6 O (4 at 2.01 and 2 at 2.17 Å) [MgO₆ octahedron, angles 84 to 96°]", "Mg2": "6 O (2 at 2.05 and 4 at 2.13 Å) [MgO₆ octahedron, angles 84 to 96°]", "O1": "2 Cu at 1.88 and 2.68 Å, 3 Mg (1 at 2.01, 1 at 2.05 and 1 at 2.13 Å) and 1 Li at 2.02 Å", "O2": "1 Cu at 1.86 Å, 2 Li at 1.97 and 2.56 Å and 3 Mg (1 at 2.01, 1 at 2.13 and 1 at 2.17 Å)"}, "shortest_distances_of_other_pairs_Å": {"Li–Cu": 2.8, "Li–Mg": 2.8, "Cu–Mg": 2.8, "Mg–Mg": 2.8, "Li–Li": 3.06, "Cu–Cu": 3.1}, "lowest_mixture_of_other_formulas": [{"formula": "MgO", "space_group": "Fm-3m", "share_of_atoms": 0.5, "formation_energy_eV_per_atom": -2.973, "structure_is_from": "the Materials Project"}, {"formula": "LiCuO2", "space_group": "P2_1/c", "share_of_atoms": 0.5, "formation_energy_eV_per_atom": -1.28, "structure_is_from": "OQMD"}], "energy_above_that_mixture_meV_per_atom": 65}, "notes_on_the_results": {"notes": ["With a gap as narrow as this crystal's, r²SCAN can put the wrong valley lowest, as it does in Ge.", "Through its 6 O, Li shares edges with 2 Li, 4 Cu and 6 Mg, and corners with 6 Mg. Through its 6 O, Cu shares edges with 4 Li, 2 Cu and 6 Mg, and corners with 6 Mg. Through its 6 O, Mg1 shares edges with 2 Li, 4 Cu and 6 Mg, and corners with 6 Li. Through its 6 O, Mg2 shares edges with 4 Li, 2 Cu and 6 Mg, and corners with 6 Cu.", "No lower state came from starting with parallel or opposed spins.", "The band gap is indirect, from the zone-boundary point k = (0.5, 0.5, −0.5) to the zone-boundary point k = (0, 1, 0). The least direct gap lies at the zone-boundary point k = (0, 1, 0). Here k is in the reciprocal axes of the conventional cell."]}, "run_times": {"relaxation_and_ground_state": ["The learned potential PET-MAD, first guess at the structure, which DFT may not use (16 atoms): 15 s on 4 vCPUs (AMD EPYC).", "r²SCAN single point, 4 runs (16 atoms): from 14 s (128 k-points, light settings) to 26 s (60 k-points, spin-polarised) on 4 vCPUs (Intel Xeon), summing to 78 s.", "r²SCAN single point, 2 runs: 13 s (16 atoms, 256 k-points) and 23 s (32 atoms, 64 k-points, spin-polarised, light settings) on 16 vCPUs (Intel Xeon).", "r²SCAN relaxation (16 atoms, 5×5×5 k-mesh, 6 steps): 9 s on 16 vCPUs (Intel Xeon).", "r²SCAN single point with band energies, 3 runs (16 atoms, 144 k-points): from 9 s (bands at 44 k-points) to 16 s (bands at 260 k-points) on 16 vCPUs (Intel Xeon), summing to 37 s.", "Together these used 28 vCPU-minutes."]}}